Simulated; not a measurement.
{"formula": "WMoSe4", "space_group": "Cmm2", "property": "point defect", "of": {"defect": "Eu on W's site"}, "method": {"name": "r²SCAN+rVV10 supercell at one k-point, searched from several starting structures in PBEsol, corrected for its size, and set against HSE06's band edges", "program": "VASP 6.6.1, with our DFT code for the band edges and the permittivity, and pydefect 0.10.1 for the correction", "known_error": "Levels of a 4f shell weren't checked against measurement, but in r²SCAN Eu's lay 1.1 and 2.9 eV nearer the valence band, in two crystals, than an empirical model of spectra puts them; formation energies were 0.5 eV off for Schottky and Frenkel pairs, nearly all in halides, and a like calculation of neutral oxygen vacancies was 0.8 eV off."}, "notes": ["Charges from +1 to −3 were calculated, in a supercell of 48 atoms whose images lie 10.1 Å apart. There, at one mean-value k-point, away from Γ, VASP relaxed 15 defect structures with PBEsol, and then, with r²SCAN+rVV10, the best at each charge that the defect held. A relaxation stops, often at its first step in the second functional, once it is predicted to gain under 4 meV more in the first or 8 meV in the second, and that gain is counted. One that runs out of steps may have up to 50 meV left. The size correction (after Kumagai and Oba) uses a static permittivity of 6.2 to 15.4 by axis."], "caution": "Some of these results are doubtful; see the notes after them.", "structure": {"cell": {"a": 3.311, "b": 13.329, "c": 5.713}, "sites": [["W", "2a", 0, 0, 0], ["Mo", "2b", 0, 0.5, 0.4978], ["Se", "4e", 0, 0.1247, 0.3323], ["Se", "4e", 0, 0.3756, 0.8327]], "relaxed_in": "r²SCAN+rVV10", "starting_structure": "a calculated one from the Open Quantum Materials Database"}, "values": {"host_band_gap_eV": 1.5, "stable_charges": [0, -1, -2, -3], "transition_levels": [{"charges": "0/-1", "above_valence_band_eV": 0.35, "below_conduction_band_eV": 1.14}, {"charges": "-1/-2", "above_valence_band_eV": 0.72, "below_conduction_band_eV": 0.78}, {"charges": "-2/-3", "above_valence_band_eV": 1.36, "below_conduction_band_eV": 0.14}], "formation_energy_with_fermi_level_at_valence_band_top_eV": {"+1": 4.32, "0": 4.14, "-1": 4.5, "-2": 5.21, "-3": 6.58}, "formation_energy_with_fermi_level_in_mid_gap_eV": 3.72, "growth_for_these_energies": {"favours_the_defect": "most", "chemical_potentials_from_elements_at_0_K_eV": {"Eu": -4.69, "W": -1.59}, "in_equilibrium_with": ["the phases into which the crystal would decompose, in its place", "solid MoSe₂ from the Materials Project", "solid EuSe₂ (structure by analogy)"]}, "unpaired_electrons": {"0": 5, "-1": 6, "-2": 7, "-3": 8}, "capture_of_a_carrier": {"charge_before": -1, "captures": "electron", "zero_phonon_line_eV": 0.78, "relaxation_energy_eV": 0.03, "mean_phonon_energy_meV": null, "huang_rhys_factor": null, "classical_barrier_to_nonradiative_capture_eV": null, "emission_peak_if_radiative_eV": 0.74, "emission_width_at_300_K_eV": 0.1}}, "ground_state": {"method": "r²SCAN+rVV10", "program": "our DFT code", "energy_above_hull_meV_per_atom": 6, "magnetic_order": "none"}, "notes_on_the_results": {"notes": ["Aligned by the mean electrostatic potential, HSE06's valence-band top lies 0.20 eV below r²SCAN+rVV10's, and its conduction-band bottom 0.21 eV above r²SCAN+rVV10's, whose gap is 1.08 eV with the supercell's settings. These values leave out spin–orbit coupling, which narrows the ground state's gap by 0.04 eV. Unless it is said below, a deep level stays put while those edges move, so its depth changes by that edge's shift.", "No positive state was found to be stable in the gap (though the crossing (+1/0) lies only 0.18 eV inside the valence band).", "At a charge of −1, with six unpaired electrons and 80% of the atoms' spin on one Eu, it has 6 Se at 2.76 Å, where W had 6 Se at 2.53 Å. At a charge of −2, with seven unpaired electrons and 78% of the atoms' spin on one Eu, it has 6 Se at 2.75 to 2.77 Å, where W had 6 Se at 2.53 Å. At a charge of 0, with five unpaired electrons and 81% of the atoms' spin on one Eu, it has 6 Se at 2.74 to 2.78 Å, where W had 6 Se at 2.53 Å. At a charge of −3, with eight unpaired electrons and 81% of the atoms' spin on one Eu, it has 6 Se at 2.77 Å, where W had 6 Se at 2.53 Å.", "These energies put the crystal 6 meV per atom above its competing phases of other formulas, which is within the functional's error, so it is taken as level with them, which narrows the chemical potentials' range or fixes them.", "At a charge of −1 the defect can capture an electron from the conduction-band bottom, which frees 0.78 eV. The atoms then move, by 0.9 amu^½ Å in mass-weighted distance, and give 0.03 eV to phonons, so the emission peaks at 0.74 eV. They relax too little within the cell for the phonons' energy to be told from noise, but by a classical estimate the band is 0.10 eV wide at half its height at 300 K. As it came, that energy is 11 meV, for a Huang–Rhys factor of 3.2, which is only for information. The two states' parabolas cross 4.0 eV up, which is the classical barrier to capture without light. Any error in HSE06's gap passes into these energies. This isn't the light of a transition within Eu's own d or f shells, which wasn't calculated. With so little relaxation the barrier can't be told from noise either. In our tests in GaN, this method's emission peaks were 0.15 to 0.9 eV too low.", "Where Eu has a partly filled d or f shell, its levels are less sure, since r²SCAN misplaces such a shell. Spin–orbit coupling is left out, though it is strong in the f shell of Eu. That near the conduction-band bottom, and at so high a charge, (−2/−3) may not lie in the gap at all, given the error of the correction for the cell's size.", "At a charge of +1, where it isn't stable, the last carriers may be the band's own, which only so small a cell holds near the defect. The level (−2/−3) lies inside r²SCAN's own conduction band, and would leave the gap if it moved with that edge to HSE06's. Each charge's spin was set by Hund's rule. Only the nearest neighbours are listed, so longer bonds may be left out.", "The remaining notes are on the crystal's structure and ground state.", "Another structure of this formula, one from the Materials Project in space group P-6m2, lies 5 meV per atom below the crystal.", "At its size, the gap in r²SCAN+rVV10 is typically 20 to 40% too narrow, by our tests, and can be under half the real one."]}, "run_times": {"this_property": ["Our DFT code, r²SCAN single point, 2 runs (6 atoms): 8 s (80 k-points) and 12 s (360 k-points) on 4 vCPUs (AMD EPYC).", "Our DFT code, r²SCAN single point with band energies, 4 runs (6 atoms): from 9 s (80 k-points, bands at 10 k-points) to 15 s (80 k-points, bands at 100 k-points) on 4 vCPUs (AMD EPYC), summing to 47 s.", "Our DFT code, HSE06 single point with band energies (6 atoms, 144 k-points, bands at 4 k-points): 81 s on 16 vCPUs (AMD EPYC).", "Our DFT code, r²SCAN DFPT Γ-point phonons, permittivity and Born charges with their ground state (6 atoms, 144 k-points, further k-points of its own for the field's response): 37 s on 16 vCPUs (AMD EPYC).", "pydefect, finite-size charge corrections, 18 runs: 2 to 3 s each on 4 vCPUs (AMD EPYC), summing to 41 s.", "Its runs, timed or not, include those on the perfect crystal, and any on an element, but not those behind its hull of competing phases."]}}